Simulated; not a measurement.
{"formula": "Cs2KNp2S7", "space_group": "I4/mmm", "property": "plasma frequency and Fermi velocity", "method": {"name": "r²SCAN+rVV10", "program": "The DFT code and BoltzTraP2 26.3.1", "known_error": "In our tests on 28 metals, its plasma frequencies missed the measured ones by 13% in the median and were mostly too high, most of all in the magnets Fe and FeSn, at 1.7 and 2.6 times the measured."}, "notes": ["BoltzTraP2 interpolated the bands from 268 irreducible k-points. The sums over the Fermi surface are at 300 K, without spin–orbit coupling, averaged over magnetic domains. The plasma frequency is Drude's, unscreened. All electrons are taken to have one mean free path λ, which isn't calculated. Correlations that make electrons heavier are left out.", "In reality an actinide's 5f bands are much changed by spin–orbit coupling and by correlation, which are left out, so these figures are only a rough guide wherever those bands reach the Fermi level.", "These are the figures of the magnetic order that is given, and can change much with that order.", "The remaining notes are on the crystal's structure and ground state.", "A partly filled 5f shell has several states in r²SCAN, and a calculation can end in one that is up to 0.1 eV per atom above the lowest, with another gap and another ranking of the magnetic orders.", "The ground state's moments on neptunium are the spins alone, without the orbital moments that spin–orbit coupling brings. The real moments on neptunium, and their order, may be quite different, or they may vanish.", "r²SCAN puts the filled 5f levels of neptunium too high and the empty ones too low, which can close a gap.", "r²SCAN+rVV10 can give a metal moments that are too large, or that the real one lacks, and can choose the wrong order."], "caution": "Some of these results are doubtful; see the notes after them.", "values": {"plasma_frequency_eV": 1.2, "rms_fermi_velocity_1e5_m_per_s": 3.23, "resistivity_times_mean_free_path_1e-16_ohm_m2": 121, "lowest_plasma_frequency_eV": 0.02, "highest_plasma_frequency_eV": 1.47, "resistivity_times_mean_free_path_along_best_axis_1e-16_ohm_m2": 81.0, "resistivity_times_mean_free_path_along_worst_axis_1e-16_ohm_m2": null}, "structure": {"cell": {"a": 5.173, "c": 27.264}, "sites": [["Cs", "4e", 0, 0, 0.1855], ["K", "2a", 0, 0, 0], ["Np", "4e", 0, 0, 0.4061], ["S", "2b", 0, 0, 0.5], ["S", "4e", 0, 0, 0.3163], ["S", "8g", 0, 0.5, 0.0911]], "relaxed_in": "r²SCAN+rVV10", "starting_structure": "a calculated one from the Alexandria database"}, "ground_state": {"method": "r²SCAN+rVV10", "program": "dft", "energy_above_hull_meV_per_atom": 118, "magnetic_order": "antiferromagnetic"}, "notes_on_the_results": {"notes": ["The plasma frequency is 1.47 eV in the ab plane and 0.02 along c, with a root mean square of 1.20. On their own k-mesh, these sums have 0.16 states per eV and atom at the Fermi level.", "The resistivity times λ is 81.0 × 10⁻¹⁶ Ω m² in the ab plane and over 100000 along c, with a harmonic mean of 121. A product of over 999 isn't given as a value, since it is only rough, and the k-mesh's noise can make it far too low.", "A plasma frequency under 0.2 eV may be mostly the k-mesh's noise.", "The remaining notes are on the crystal's structure and ground state.", "Spin–orbit coupling takes the ground state's density of states at the Fermi level from 0.18 to 0.25 per eV per atom."]}, "run_times": {"this_property": ["r²SCAN+rVV10 single point with band energies, 5 runs (12 atoms, 240 k-points, spin-polarised): from 3.9 min (bands at 49 k-points) to 5.5 min (bands at 268 k-points) on 16 vCPUs (Intel Xeon), summing to 23 min.", "BoltzTraP2, band interpolation and Boltzmann transport, 3 runs (12 atoms, 14 bands): from 3 s (49 irreducible k-points) to 5 s (268 irreducible k-points) on 4 vCPUs (AMD EPYC), summing to 12 s.", "Together these used 6.2 vCPU-hours."]}}